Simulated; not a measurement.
{"formula": "Li6SeO6", "space_group": "R-3", "property": "spin–orbit splittings at the band edges", "method": {"name": "r²SCAN with spin–orbit coupling", "program": "dft", "known_error": "In our tests on 11 semiconductors with no atom heavier than tellurium, r²SCAN's split-off energies were typically 5% under the measured ones (in Carrier and Wei, arXiv:cond-mat/0403409), while its gaps are usually too narrow, and its spin splittings have had only one test against measurement (Sakano et al., arXiv:1205.3005)."}, "notes": ["The bands, and so the gap, were made self-consistent with spin–orbit coupling, with no atom moved.", "The crystal has an inversion, which with time reversal keeps every level twofold, so no band's spins are split.", "Coordinates of k are in the reciprocal axes of the conventional cell.", "The remaining notes are on the crystal's structure and ground state.", "The gap in r²SCAN is typically 20 to 30% too narrow, by our tests."], "values": {"r²SCAN_gap_without_the_coupling_eV": 3.15, "r²SCAN_gap_with_the_coupling_eV": 3.15, "valence_top_at": "near k = (0.23, 0.66, 0.03)", "conduction_bottom_at": "Γ", "valence_spin_splitting_meV": 0, "valence_spin_splitting_coefficient_α_eV_Å": 0, "conduction_spin_splitting_meV": 0, "conduction_spin_splitting_coefficient_α_eV_Å": 0}, "structure": {"cell": {"a": 7.72, "c": 6.659}, "sites": [["Li", "18f", 0.0475, 0.2636, 0.6801], ["Se", "3a", 0, 0, 0], ["O", "18f", 0.0526, 0.2119, 0.1592]], "relaxed_in": "r²SCAN", "starting_structure": "a calculated one, made by putting other elements into a structure from the Materials Project or the Crystallography Open Database and relaxing it with the learned potential PET-OMat"}, "ground_state": {"method": "r²SCAN", "program": "dft", "energy_above_hull_meV_per_atom": 4, "magnetic_order": "none"}, "notes_on_the_results": {"notes": ["Without the coupling, neither edge is a threefold level that lies clear of the other bands, so no split-off energy is given."]}, "run_times": {"this_property": ["r²SCAN+SOC single point with band energies (13 atoms, 100 k-points, with a search for the band edges over many further k-points): 14 s on 16 vCPUs (Intel Xeon)."]}}